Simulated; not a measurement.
{"formula": "Rh4Sn3Sb", "space_group": "Pm", "property": "Mössbauer parameters", "of": {"nucleus": "121Sb"}, "method": {"name": "r²SCAN", "program": "dft", "known_error": "In our tests its isomer shifts missed 16 measured ones by 0.5 mm/s on average, and its quadrupole couplings missed 83 measured ones of various elements, three of them Sb's, by 10% in the median."}, "notes": ["The parameters are for atoms at rest. Velocities are for the γ ray of 37.13 keV. The coupling is eQVzz, for the ground level's tabulated quadrupole moment Q of −543 mb (Stone, IAEA, INDC(NDS)-0833, 2021).", "The isomer shift is against InSb, from the density at the nucleus by a straight line that is fitted to the measured shifts of 16 sites. In our tests that line put InSb itself at +0.47 mm/s, and not at zero. How well it ranks similar crystals hasn't been tested.", "Spin–orbit coupling is left out, which can move the gradients at and beside Sn and Sb. In our tests it moved some heavy elements' by next to nothing, and Bi's in Bi₂Se₃ by over half.", "Where the asymmetry is near 1, the signs and Vzz's axis say little."], "values": {"sites": {"Sb": {"isomer_shift_mm_per_s": 1.37, "quadrupole_coupling_mm_per_s": -3.57, "Vzz_1e21_V_per_m2": 8.14, "asymmetry": 0.9, "Vzz_axis": "at 83° to its shortest bond (to Rh)"}}}, "structure": {"cell": {"a": 5.826, "b": 3.887, "c": 6.583, "beta": 90.09}, "sites": [["Rh", "1a", 0, 0, 0], ["Rh", "1a", 0.4947, 0, 0.9236], ["Rh", "1b", 0.0132, 0.5, 0.4304], ["Rh", "1b", 0.5081, 0.5, 0.5083], ["Sn", "1a", 0.3022, 0, 0.3011], ["Sn", "1a", 0.7967, 0, 0.6252], ["Sn", "1b", 0.7075, 0.5, 0.1318], ["Sb", "1b", 0.2068, 0.5, 0.8011]], "relaxed_in": "r²SCAN", "starting_structure": "a calculated one from the Open Quantum Materials Database"}, "ground_state": {"method": "r²SCAN", "program": "dft", "energy_above_hull_meV_per_atom": 1, "magnetic_order": "none"}, "notes_on_the_results": {"notes": ["By Löwdin's projections, Sb's valence shell holds 1.55 s and 3.16 p electrons, of which the p orbital along the axis of Vzz holds 1.01 electrons, and the two across it 1.07 each on average. These counts move charge from anions to cations, so they compare only between sites with like neighbours, and to about 0.03 electron. In our tests an imbalance of under 0.2 electron followed the gradient poorly. In a few test crystals an s electron was worth about −19 mm/s of shift, and a p electron +1."]}, "run_times": {"this_property": ["r²SCAN single point with electric field gradients, 2 runs (8 atoms): 36 s (1,232 k-points) and 84 s (2,700 k-points) on 16 vCPUs (AMD EPYC).", "r²SCAN single point (8 atoms, 600 k-points): 23 s on 16 vCPUs (AMD EPYC).", "Together these used 38 vCPU-minutes."]}}